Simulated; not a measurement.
{"formula": "CoGaRhO4", "space_group": "P4_122", "property": "relaxed structure and formation energy", "method": {"name": "r²SCAN+U (U = 2.3 eV on Co)", "program": "dft", "known_error": "On oxides and halides with a U in our tests, it missed measured formation enthalpies by 0.03 eV per atom and volumes by 1% on average. Its competing phases and elements may have used any of our builds. Put on one zero, their energies agreed within 0.13 meV per atom in nine of ten, but about one magnetic run in fifty ended in another state."}, "notes": ["A learned potential took the relaxation's first steps, and DFT finished it. No distortion of lower symmetry was looked for, except any that an order of spins or orbitals brings, so the crystal may be unstable against one.", "The hull is built from a list of measured and predicted phases of these elements, in the same method. Most of those were relaxed by a learned potential and then loosely by DFT, which in a few left the potential's cell as it was.", "The energies of the metals with a U, and of O₂, F₂ and Cl₂, each have a shift that is fitted to measured formation enthalpies.", "A label such as O1 counts that element's sites, in the structure's order.", "The formation energy is relative to Co's fitted energy, α-Ga, fcc Rh and O₂'s fitted energy.", "Our list of phases has no other structure of this formula, so none was compared.", "In our tests on oxides, the gap in r²SCAN with a U missed measured ones by 0.5 eV on average, and was about as often too wide as too narrow.", "r²SCAN+U can choose the wrong magnetic order, or give one to a crystal that really has none."], "caution": "Some of these results are doubtful; see the notes after them.", "values": {"formation_energy_eV_per_atom": -1.548, "energy_above_hull_meV_per_atom": 0, "band_gap_eV": 1.98, "gap_is_direct": false, "least_direct_gap_eV": 2.04, "density_g_per_cm3": 6.53, "volume_Å3_per_atom": 10.73, "magnetic_order": "antiferromagnetic", "kind_of_order_is_decided_in_this_method": true, "net_moment_μB_per_formula_unit": 0.0, "dimensions_of_bonding": 3, "is_polar": false, "nearest_neighbours_Å": {"Co–O": 1.99, "Ga–O": 1.99, "Rh–O": 2.05}, "neighbours": {"Co": "4 O (2 at 1.99 and 2 at 2.00 Å) [CoO₄ tetrahedron]", "Ga": "6 O (4 at 1.99 and 2 at 2.00 Å) [GaO₆ octahedron, angles 85 to 95°]", "Rh": "6 O at 2.05 Å [RhO₆ octahedron, angles 83 to 97°]", "O1": "2 Ga at 1.99 and 2.00 Å, 1 Co at 1.99 Å and 1 Rh at 2.05 Å", "O2": "1 Ga at 1.99 Å, 1 Co at 2.00 Å and 2 Rh at 2.05 Å"}, "shortest_distances_of_other_pairs_Å": {"Ga–Ga": 2.94, "Ga–Rh": 2.98, "Rh–Rh": 3.03, "Co–Rh": 3.47, "Co–Ga": 3.49, "Co–Co": 3.62}, "lowest_mixture_of_other_formulas": [{"formula": "CoGa2O4", "space_group": "Fd-3m", "share_of_atoms": 0.5, "formation_energy_eV_per_atom": -1.956, "structure_is_from": "the Materials Project"}, {"formula": "CoRh2O4", "space_group": "Fd-3m", "share_of_atoms": 0.5, "formation_energy_eV_per_atom": -1.107, "structure_is_from": "the Materials Project"}], "energy_above_that_mixture_meV_per_atom": -16}, "structure": {"cell": {"a": 5.971, "c": 8.431}, "sites": [["Co", "4c", 0.2536, 0.2536, 0.375], ["Ga", "4a", 0, 0.2431, 0], ["Rh", "4b", 0.5, 0.2429, 0], ["O", "8d", 0.0161, 0.2428, 0.7636], ["O", "8d", 0.2432, 0.4702, 0.9917]], "relaxed_in": "r²SCAN+U (U = 2.3 eV on Co)", "before_relaxation": {"source": "a calculated one from the Open Quantum Materials Database", "space_group": "P4_122", "cell": {"a": 5.985, "c": 8.433}, "sites": [["Co", "4c", 0.2539, 0.2539, 0.375], ["Ga", "4a", 0, 0.243, 0], ["Rh", "4b", 0.5, 0.2429, 0], ["O", "8d", 0.0146, 0.243, 0.7624], ["O", "8d", 0.2434, 0.4715, 0.9928]]}}, "notes_on_the_results": {"notes": ["Through its 4 O, Co shares corners with 6 Ga and 6 Rh. Through its 6 O, Ga shares edges with 2 Ga and 4 Rh, and corners with 6 Co. Through its 6 O, Rh shares edges with 4 Ga and 2 Rh, and corners with 6 Co.", "Occupations of the d shells' natural orbitals, out of 1 for each spin, with U = 2.3 eV on Co: Co, majority 1.00 × 2, 0.99 × 3 and minority 0.99 × 2, 0.10 × 2, 0.09.", "The electrons with a U may settle in several states, and this is the lowest that a search found in this cell.", "The band gap is indirect, from a point near k = (0.21, 0.21, 0) to A. The least direct gap lies at M. Here k is in the reciprocal axes of the conventional cell."]}, "run_times": {"relaxation_and_ground_state": ["The learned potential PET-OMat, first guess at the structure, which DFT may not use (28 atoms): 8 s on 4 vCPUs (Intel Xeon).", "r²SCAN+U single point, 9 runs (28 atoms): from 21 s (36 k-points, light settings) to 43 s (36 k-points, spin-polarised, light settings) on 4 vCPUs (AMD EPYC), summing to 5.4 min.", "r²SCAN+U single point, 12 runs (spin-polarised): from 14 s (28 atoms, 36 k-points, light settings) to 60 s (56 atoms, 16 k-points, light settings) on 16 vCPUs, summing to 6.1 min.", "r²SCAN+U search for the lowest filling of the orbitals, 2 runs (28 atoms, 8 k-points, spin-polarised, light settings): 36 s to 2.8 min each on 4 vCPUs.", "r²SCAN+U relaxation (28 atoms, 36 k-points, spin-polarised, 5 steps): 25 s on 16 vCPUs (AMD EPYC).", "r²SCAN+U single point with band energies, 3 runs (28 atoms, 150 k-points, spin-polarised): from 58 s (bands at 42 k-points) to 77 s (bands at 94 k-points) on 16 vCPUs (AMD EPYC), summing to 3.5 min.", "Together these used 3.3 vCPU-hours."]}}